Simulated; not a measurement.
{"formula": "NbPdPt", "space_group": "Cmcm", "property": "orbital make-up of the electronic states", "method": {"name": "r²SCAN, with Löwdin's projections of the states", "program": "our DFT code", "known_error": "In our tests on 61 crystals, our DFT code and VASP agreed within 0.05 eV on a centre and 1 point on a share nine times in ten, but another choice of orbitals often changes a share by 10 to 60% of itself, and typically moves a centre by 0.1 eV, or by 0.3 for an early metal's d and 0.7 for a metal's p."}, "notes": ["Our DFT code projects the states on free atoms' orbitals, made orthogonal by Löwdin's method, and our own script averages over energy, so counts and shares are approximate.", "A shell's centre is the mean energy of the middle 80% of its filled states, over all its element's atoms, and its marks are the means around their 10% and 90% points. Its count includes its share of the bonds, so a formally empty shell has one too.", "Energies are from the Fermi level, and states are counted down to −12 eV, or −17 for Nb 4d. A shell may have gaps between its marks, so its centre is a mean and needn't be a level. Weight in a distant band can pull a mark far out, and the centre too.", "Densities of states are of both spins, and are converged to about 5%, except beside narrow peaks and in dips. Those at the Fermi level are averaged over about 0.1 eV, so beside a steep edge they take in its tail.", "The rest of the states lies in shells that aren't named, such as most elements' outer s, or in no orbital, as between the atoms. Most metals' empty p shells aren't projected on, so their neighbours' counts and shares take in part of that weight.", "These states are calculated without spin–orbit coupling, which would split Pt 5d."], "structure": {"cell": {"a": 2.801, "b": 14.705, "c": 4.56}, "sites": [["Nb", "4c", 0, 0.1119, 0.25], ["Pd", "4c", 0, 0.7769, 0.25], ["Pt", "4c", 0, 0.4455, 0.25]], "relaxed_in": "r²SCAN", "starting_structure": "a calculated one from the Open Quantum Materials Database"}, "values": {"filled_shells": {"Nb 4d": {"electrons_per_atom": 4.2, "centre_eV": -2.79, "lower_mark_eV": -5.9, "upper_mark_eV": -0.5}, "Pd 4d": {"electrons_per_atom": 9.2, "centre_eV": -3.35, "lower_mark_eV": -5.2, "upper_mark_eV": -1.5}, "Pt 5d": {"electrons_per_atom": 8.8, "centre_eV": -3.97, "lower_mark_eV": -5.9, "upper_mark_eV": -1.7}}, "states_at_the_fermi_level_per_eV_per_atom": 0.47, "mean_states_per_eV_per_atom_in_ranges_from_the_fermi_level": {"−1.5 to 0 eV": 0.74, "−0.3 to 0 eV": 0.5, "0 to 0.3 eV": 0.49, "0 to 1.5 eV": 0.53}, "shares_at_the_fermi_level_percent": {"Nb 4d": 53, "Pd 4d": 15, "Pt 5d": 15, "the rest": 17}, "states_at_the_fermi_level_per_eV_per_atom_of_its_element": {"Nb 4d": 0.75, "Pd 4d": 0.22, "Pt 5d": 0.21}}, "ground_state": {"method": "r²SCAN", "program": "our DFT code", "energy_above_hull_meV_per_atom": 0, "magnetic_order": "none"}, "notes_on_the_results": {"notes": ["Within 1.5 eV of the Fermi level the density of states, per eV and atom and averaged over about 0.1 eV, is highest (1.40) at the lower end of that range. Within 1.5 eV of the Fermi level it is lowest (0.43) at +1.20 eV."]}, "run_times": {"this_property": ["Our DFT code, r²SCAN single point with density of states (6 atoms, 1,352 k-points, 8,640-point k-mesh for the density of states): 41 s on 16 vCPUs (AMD EPYC)."]}}